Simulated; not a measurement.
{"formula": "AgCuHgSiS4", "space_group": "I-4", "property": "point defect", "of": {"defect": "Ag on Hg's site"}, "method": {"name": "HSE06 supercell at one k-point, with the atoms held where r²SCAN left them after a search in PBEsol, and corrected for its size", "program": "VASP 6.6.1, with our DFT code for the band gap and the permittivities, and pydefect 0.10.1 for the correction", "known_error": "This sort of defect wasn't checked systematically, but donors' levels deeper than 0.1 eV were 0.3 eV from measured ones on average, and anion vacancies' 0.5 eV."}, "notes": ["Charges from +1 to −3 were calculated, in a supercell of 48 atoms whose images lie 10.3 Å apart. There, at one mean-value k-point, away from Γ, VASP relaxed 13 defect structures with PBEsol, and then, with r²SCAN, the best at each charge that the defect held. A relaxation stops, often at its first step in the second functional, once it is predicted to gain under 4 meV more in the first or 8 meV in the second, and that gain is counted. One that runs out of steps may have up to 50 meV left. The size correction (after Kumagai and Oba) uses a static permittivity of 10.4 to 15.5 by axis.", "Where Ag has a partly filled d or f shell, its levels are less sure, since its structures and spins come from semilocal functionals, and a hybrid too can misplace such a shell.", "Only the nearest neighbours are listed, so longer bonds may be left out.", "The remaining notes are on the crystal's structure and ground state.", "r²SCAN puts Cu's and Ag's filled d levels too high, so such a compound's gap is typically 0.6 to 1.1 eV too narrow, and can close."], "caution": "Some of these results are doubtful; see the notes after them.", "values": {"host_band_gap_eV": 1.46, "stable_charges": [0, -1], "transition_levels": [{"charges": "0/-1", "above_valence_band_eV": null, "below_conduction_band_eV": null}]}, "structure": {"cell": {"a": 5.574, "c": 10.657}, "sites": [["Ag", "2a", 0, 0, 0], ["Cu", "2b", 0, 0, 0.5], ["Hg", "2c", 0, 0.5, 0.25], ["Si", "2d", 0, 0.5, 0.75], ["S", "8g", 0.197, 0.2662, 0.6277]], "relaxed_in": "r²SCAN", "starting_structure": "a calculated one from the Open Quantum Materials Database"}, "ground_state": {"method": "r²SCAN", "program": "our DFT code", "energy_above_hull_meV_per_atom": 7, "magnetic_order": "none"}, "notes_on_the_results": {"notes": ["VASP then ran HSE06 on three of the defect's structures and on the perfect cell, with the atoms held. Those are the states that were stable in r²SCAN or might become so, with any other spin that lay lowest in PBEsol but that neither of the two could hold, and the hybrid hasn't tested any other charge. The valence-band top is the perfect cell's highest level, moved by r²SCAN's step from its k-point to the true top, and the gap of 1.5 eV is HSE06's by our DFT code. These values leave out spin–orbit coupling, which narrows the ground state's gap by 0.03 eV.", "A carrier that is widely spread in r²SCAN isn't shown to be localised in the hybrid. In so small a cell its exchange with itself and the size correction then make its level too deep, so that isn't settled. In our tests such acceptors came out 0.15 to 0.35 eV deeper than measured.", "As the Fermi level rises through the gap, the defect's charge goes from 0 to −1. (0/−1) isn't settled, and came out 0.31 eV above the valence-band top and 1.15 eV below the conduction-band bottom. No positive state was found to be stable in the gap (though +1 misses by under 0.01 eV).", "Counting from the valence-band top, the study from r²SCAN's energies, in the same gap, has (0/−1) at 0.10 eV.", "At a charge of −1, it has 4 S at 2.56 Å, where Hg had 4 S at 2.60 Å. At a charge of 0, with one unpaired electron and 44% of the atoms' spin on four Cu and two S, it has 4 S at 2.56 Å, where Hg had 4 S at 2.60 Å."]}, "run_times": {"this_property": ["Our DFT code, r²SCAN single point (8 atoms, 4×4×4 k-mesh): 6 s on 4 vCPUs (AMD EPYC).", "Our DFT code, HSE06 single point with band energies (8 atoms, 5×5×5 k-mesh, bands at 2 k-points): 60 s on 16 vCPUs (AMD EPYC).", "Our DFT code, r²SCAN single point with band energies (8 atoms, 128 k-points, bands at 4 k-points): 11 s on 4 vCPUs (AMD EPYC).", "Our DFT code, r²SCAN DFPT Γ-point phonons, permittivity and Born charges with their ground state (8 atoms, 245 k-points, 980-point k-mesh for the density and further k-points of its own for the field's response): 62 s on 16 vCPUs (AMD EPYC).", "pydefect, finite-size charge corrections, 15 runs: 2 to 3 s each on 4 vCPUs, summing to 32 s.", "Its runs, timed or not, include those on the perfect crystal, and the semilocal search for the defect's structures."]}}